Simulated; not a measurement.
{"formula": "Sr2AuGeSi2", "space_group": "Fmmm", "property": "electric field gradients and quadrupole couplings", "method": {"name": "r²SCAN", "program": "dft", "known_error": "These runs use's own PAW data, which differ from the ground state's."}, "notes": ["The gradients are for atoms at rest. Vzz is the tensor's principal value of largest size. A coupling is the size of eQVzz/h, for the isotope's tabulated quadrupole moment Q (Stone, IAEA, INDC(NDS)-0833, 2021). A site's number counts its element's sites in the structure's order.", "Spin–orbit coupling is left out, which can move the gradients at and beside Au. In our tests it moved some heavy elements' by next to nothing, and Bi's in Bi₂Se₃ by over half."], "caution": "Some of these results are doubtful; see the notes after them.", "structure": {"cell": {"a": 8.455, "b": 9.328, "c": 14.628}, "sites": [["Sr", "8f", 0.25, 0.25, 0.25], ["Sr", "8h", 0, 0.2466, 0], ["Au", "8i", 0, 0, 0.3388], ["Ge", "8i", 0, 0, 0.1634], ["Si", "16n", 0.2486, 0, 0.0804]], "relaxed_in": "r²SCAN", "starting_structure": "a calculated one from the Open Quantum Materials Database"}, "values": {"sites": {"Sr1": {"Vzz_1e21_V_per_m2": -1.07, "asymmetry": 0.23, "isotope": "87Sr", "quadrupole_coupling_size_MHz": 7.87, "highest_NQR_line_MHz": 1.31}, "Sr2": {"Vzz_1e21_V_per_m2": -0.75, "asymmetry": 0.96, "isotope": "87Sr", "quadrupole_coupling_size_MHz": 5.5, "highest_NQR_line_MHz": 0.844}, "Au": {"Vzz_1e21_V_per_m2": 35.9, "asymmetry": 0.37, "Vzz_axis": "along b", "isotope": "197Au", "quadrupole_coupling_size_MHz": 475, "highest_NQR_line_MHz": 243}, "Ge": {"Vzz_1e21_V_per_m2": 4.8, "asymmetry": 0.88, "isotope": "73Ge", "quadrupole_coupling_size_MHz": 22.7, "highest_NQR_line_MHz": 3.54}, "Si": {"Vzz_1e21_V_per_m2": 1.94, "asymmetry": 0.25}}}, "ground_state": {"method": "r²SCAN", "program": "dft", "energy_above_hull_meV_per_atom": 0, "magnetic_order": "none"}, "notes_on_the_results": {"notes": ["By Löwdin's projections in the DFT code, Au's d orbitals hold 9.58 electrons, and dxy + dx²−y² − (dxz + dyz)/2 − dz² is −0.07, with z along the axis of Vzz. These counts move charge from anions to cations, so they compare only between sites with like neighbours, and to about 0.03 electron. A positive imbalance makes Vzz more positive, but uneven p orbitals, which aren't counted, often outweigh it.", "The gradient at Au is less sure than the known error says. Those of linear gold(I) were 11 to 38% too small, and those of square-planar gold(III) up to 1.9 mm/s off, most of all where the measured one is near zero.", "At Sr1, Sr2, Ge and Si, a coarser mesh of k-points may change the gradient by up to a quarter, or by 0.04 × 10²¹ V/m² where it is small.", "Where the asymmetry is near 1, Vzz's sign and axis say little."]}, "run_times": {"this_property": ["r²SCAN single point with electric field gradients (12 atoms, 720 k-points): 96 s on 4 vCPUs (Intel Xeon).", "r²SCAN single point with electric field gradients on a coarser k-mesh as a check (12 atoms, 360 k-points): 21 s on 4 vCPUs (Intel Xeon).", "r²SCAN single point (12 atoms, 360 k-points): 13 s on 16 vCPUs (Intel Xeon).", "Together these used 11 vCPU-minutes."]}}